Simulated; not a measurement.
{"formula": "EuCuSeF", "space_group": "P4/nmm", "property": "Mössbauer parameters", "of": {"nucleus": "151Eu"}, "method": {"name": "r²SCAN", "program": "dft", "known_error": "In our tests its isomer shifts missed 26 measured ones by 1.3 mm/s on average, of a range of 14."}, "notes": ["The parameters are for atoms at rest. Velocities are for the γ ray of 21.54 keV. The coupling is eQVzz, for the ground level's tabulated quadrupole moment Q of +903 mb (Stone, IAEA, INDC(NDS)-0833, 2021).", "The isomer shift is against EuF₃, from the density at the nucleus by a straight line that is fitted to the measured shifts of 26 sites. It spreads the shifts of Eu(II) about half as widely again as they are measured. For Eu(III) it has held only in oxides and a fluoride. Beside Cl and Br, r²SCAN left that ion partly divalent, and its shift 4 mm/s too low. We haven't compared this nucleus's calculated couplings with measured ones.", "Spin–orbit coupling is left out, which can move the gradients at and beside Eu. In our tests it moved some heavy elements' by next to nothing, and Bi's in Bi₂Se₃ by over half.", "The gradients are those of the magnetic state, whose order, uneven filling of the orbitals or slight distortion can give a site a gradient or an asymmetry that the structure's symmetry forbids.", "The remaining notes are on the crystal's structure and ground state.", "r²SCAN can make the volume of a compound of divalent Eu 5% too small.", "r²SCAN puts europium's filled 4f states too high, so the real gap may be much wider than r²SCAN's.", "r²SCAN can choose the wrong magnetic order, or give one to a crystal that really has none."], "caution": "The crystal's structure or ground state is in some doubt; see the notes after the results.", "structure": {"origin_choice": 2, "cell": {"a": 4.016, "c": 8.786}, "sites": [["Eu", "2c", 0.25, 0.25, 0.3337], ["Cu", "2a", 0.75, 0.25, 0], ["Se", "2c", 0.25, 0.25, 0.8285], ["F", "2b", 0.75, 0.25, 0.5]], "relaxed_in": "r²SCAN", "starting_structure": "a calculated one from the Materials Project"}, "values": {"sites": {"Eu": {"isomer_shift_mm_per_s": -13.6, "quadrupole_coupling_mm_per_s": 2.61, "Vzz_1e21_V_per_m2": 2.08, "asymmetry": 0, "Vzz_axis": "along c"}}}, "ground_state": {"method": "r²SCAN", "program": "dft", "energy_above_hull_meV_per_atom": 42, "magnetic_order": "ferromagnetic", "kind_of_order_is_decided_in_this_method": false}, "notes_on_the_results": {"notes": ["No hyperfine field is given, since in our tests at Eu and Gd its contact part was 3 to 8 times the whole measured field.", "The remaining notes are on the crystal's structure and ground state.", "Going by its formulas, the lowest mixture of competing phases holds more trivalent Eu than the crystal does. r²SCAN binds that ion too weakly, and so puts the crystal too low against that mixture.", "The magnetic order is undecided, since the lowest states are too close to rank with confidence.", "The gap depends on the order: in r²SCAN and on the same k-points, another state, with opposed spins and no net moment, has a gap that is 0.15 eV wider."]}, "run_times": {"this_property": ["r²SCAN single point with electric field gradients (8 atoms, 392 k-points, spin-polarised): 52 s on 4 vCPUs (AMD EPYC)."]}}